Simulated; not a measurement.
{"material": "amorphous Ti₁O₁.₂₂N₀.₅₂ on 4H-SiC", "family": "amorphous insulators on GaN and silicon carbide", "design": {"channel": "4H-SiC", "host": "Ti", "guest": null, "share": 0.1, "nitrogen": 0.3}, "what": "band alignment of amorphous Ti₁O₁.₂₂N₀.₅₂ on 4H-SiC(0001)", "method": "The line-up is the mean of 10 stacks in r²SCAN, and the insulator's edges are the median of 6 vibrating cells in dielectric-dependent PBE0. All were quenched with the learned potential PET-MAD. The channel's edges are HSE06's, with spin–orbit coupling. The code is our DFT code, but for the channel's lattice and spin–orbit shift and the permittivity, which are VASP's. The interfaces are abrupt, with no interlayer. A stack has a gap if r²SCAN gives it over 0.3 eV at its one k-point. The others are averaged in, and the barriers are unsound if they are the majority. VASP is version 6.6.1, in our patched build r9 for the channel, and our patched build r10 for the permittivity. Stacks and cells of the glass are tested by their structures, with limits of our own, and those that fail are left out of the means. A stack fails if no chain of bonds leads through its insulator, if it holds a molecule of N₂, or if it partly crystallised. A cell of the glass fails for either of the last two reasons, and also counts as partly crystallised if neighbouring cations' bond-order vectors q₆ overlap by over 0.5 on average. One with a bond between two anions is also run in r²SCAN on 2×2×2 k-points, and fails unless it has a gap of at least 0.5 eV there. Any that fail several tests are counted under only one. The method's own check against measurements was made without these tests. In 1 of the 6 cells of the glass that count, the conduction edge passes over a different number of empty levels in the snapshot than at rest, so its shift with the vibrations is partly a change of level. PET-MAD gives forces in two ways, as the gradient of its energy and by a quicker direct prediction, which needn't agree with it. The glass alone was quenched with the gradient. The stacks, and the glasses in the method's own check against measurements, were quenched with the direct forces. On average, the middles of the stacks' films are 101% as dense as the glass. The optical permittivity is from r²SCAN in VASP.", "check_against_measurements": {"summary": "Barriers for holes were compared with 18 photoemission values from three groups, mostly of simple oxides on GaN. A change of insulator within one group's values was 0.63 eV off, against 1.03 eV for predicting no change, but among the metal oxides alone it was hardly better than predicting no change. Barriers for electrons failed the same check (1.6 eV off, no better than no change), and oxynitrides, the interface's own dipole and the other properties are unchecked.", "properties": {"barrier for holes": {"bar": "missed, with an error in a change of 0.63 eV, where 0.5 was allowed and predicting no change gives 1.03", "least_change_taken_as_resolved": "0.65 eV"}}, "failed": {"barrier for electrons": "an error in a change of 1.63 eV, against a bar of 0.50 and 1.60 for predicting no change"}}, "known_limit": "Against 12 measured cases on GaN and SiC, ten of this method's conduction edges were within about 0.8 eV, as often high as low. MgO's was about 3 eV too low, and that of an oxide of Al and Ti 1.5 eV too high. So a change in the barrier for electrons between insulators was no better than predicting none.", "caveats": ["By our own rule, a cell is partly crystallised if its cations' strongest Bragg peak is over half a perfect crystal's. Glassy ones have 0.15 to 0.4 of it, and some lie between.", "The hybrid's gaps of these glasses can miss those of real films by about 2 eV either way. Silica's is 9.9 eV against a measured 8.9 (Afanas'ev and Stesmans, 2000), and MgO's barriers on GaN are 2.3 eV for holes and 0.1 for electrons, against a measured 1.2 and 2.8 (Supardan and colleagues, 2019)."], "percent_of_stacks_with_a_gap": 100.0, "channel_gap_ev": 3.137, "values": {"electron_barrier_ev": -0.829, "hole_barrier_ev": 0.832, "insulator_gap_ev": 3.14, "density_g_cm3": 3.604, "optical_permittivity": 6.176}, "standard_errors_of_sampling": {"electron_barrier_ev": 0.066, "hole_barrier_ev": 0.057, "insulator_gap_ev": 0.074, "density_g_cm3": 0.023, "optical_permittivity": 0.118}, "tests_of_the_structures": {"stacks": {"calculated": 10, "passed": 10}, "cells_of_the_glass": {"calculated": 6, "passed": 6}}, "definitions": "The barrier for holes is the channel's valence edge less the insulator's, and that for electrons is the insulator's conduction edge less the channel's. By our own rule, the glass's valence edge passes over one filled level for every 20 anions, which in oxides usually puts it 0.2 to 0.7 eV under the highest, and with nitrogen can put it further. Its conduction edge passes over up to as many empty levels that are spread over fewer than ten atoms.", "run_times": ["r²SCAN and HSE06 on the channel's crystal in our DFT code (8 atoms): 8 s on 16 vCPUs (Intel Xeon).", "melt and quench of the insulator on the channel with PET-MAD, 10 runs (280 atoms): 668 to 1,707 s each on 16 vCPUs (AMD EPYC, Intel Xeon).", "r²SCAN relaxation of the stack in our DFT code, 10 runs (376 atoms): 231 to 382 s each on 16 vCPUs (AMD EPYC, Intel Xeon).", "melt, quench and vibrations of the glass with PET-MAD, on its energy's gradient, 6 runs (107 atoms): 3,206 to 3,387 s each on 4 vCPUs (AMD EPYC).", "r²SCAN relaxation of the glass in our DFT code, 6 runs (107 atoms): 161 to 536 s each on 16 vCPUs (AMD EPYC, Intel Xeon).", "levels of the glass in our DFT code, once with HSE06 and twice with dielectric-dependent PBE0, 6 runs (107 atoms): 303 to 820 s each on 16 vCPUs (AMD EPYC, Intel Xeon)."]}